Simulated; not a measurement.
{"formula": "Ga4As3P", "space_group": "P-43m", "property": "point defect", "of": {"defect": "interstitial As"}, "method": {"name": "HSE06 supercell at one k-point, with the atoms held where r²SCAN left them after a search in PBEsol, and corrected for its size", "program": "VASP 6.6.1, with our DFT code for the band gap and the permittivities, and pydefect 0.10.1 for the correction", "known_error": "This sort of defect wasn't checked systematically, but donors' levels deeper than 0.1 eV were 0.3 eV from measured ones on average, and anion vacancies' 0.5 eV; it binds localised holes less deeply than our study in r²SCAN, by up to 2 eV in the widest gaps."}, "notes": ["VASP then ran HSE06 on six of the defect's structures and on the perfect cell, with the atoms held. Those are the states that were stable in r²SCAN or might become so, and the hybrid hasn't tested any other charge. The valence-band top is the perfect cell's highest level, moved by r²SCAN's step from its k-point to the true top, and the gap of 1.7 eV is HSE06's by our DFT code.", "Each charge's spin was chosen in PBEsol, at a k-point that splits degenerate levels, so a higher one may be the true one. Only its likeliest places were calculated, so a lower one may have been missed. Only the nearest neighbours are listed, so longer bonds may be left out.", "The remaining notes are on the crystal's structure and ground state.", "The gap in r²SCAN is typically 20 to 30% too narrow, by our tests."], "caution": "Some of these results are doubtful; see the notes after them.", "values": {"host_band_gap_eV": 1.67, "stable_charges": [1, 0, -1], "transition_levels": [{"charges": "+1/0", "above_valence_band_eV": 0.81, "below_conduction_band_eV": 0.86}, {"charges": "0/-1", "above_valence_band_eV": 1.07, "below_conduction_band_eV": 0.6}]}, "structure": {"cell": {"a": 5.611}, "sites": [["Ga", "4e", 0.2457, 0.2457, 0.2457], ["As", "3c", 0, 0.5, 0.5], ["P", "1a", 0, 0, 0]], "relaxed_in": "r²SCAN", "starting_structure": "an ordered model of a disordered alloy, made by putting other elements into a structure from the Materials Project or the Crystallography Open Database and relaxing it with the learned potential PET-OMat"}, "ground_state": {"method": "r²SCAN", "program": "our DFT code", "energy_above_hull_meV_per_atom": 5, "magnetic_order": "none"}, "notes_on_the_results": {"notes": ["Charges from +3 to −3 were calculated, in a supercell of 48 atoms whose images lie 9.7 Å apart. There, at one mean-value k-point, away from Γ, VASP relaxed 34 defect structures with PBEsol, and then, with r²SCAN, the best at each charge that the defect held. A relaxation stops, often at its first step in the second functional, once it is predicted to gain under 4 meV more in the first or 8 meV in the second, and that gain is counted. One that runs out of steps may have up to 50 meV left. The size correction (after Kumagai and Oba) uses a static permittivity of 12.9.", "As the Fermi level rises through the gap, the defect's charge goes from +1 to 0, then −1. (+1/0) lies 0.81 eV above the valence-band top and 0.86 eV below the conduction-band bottom. (0/−1) lies 1.07 eV above the valence-band top and 0.60 eV below the conduction-band bottom.", "Counting from the valence-band top, the study from r²SCAN's energies, in the same gap, has (+1/0) unsettled at 0.70 eV; (0/−1) at 1.00 eV. That study's energy at a charge of 0 isn't plain r²SCAN's, whose self-interaction tends to spread a carrier. The trapped hole's energy is taken from its orbital, as calculated in the same structure without that carrier.", "At a charge of −1, it has 3 Ga at 2.33 to 2.61 Å and 1 P at 2.36 Å, and one P atom has moved 1.2 Å away from it. At a charge of 0, with one unpaired electron and 67% of the atoms' spin on one As and one P, it has 1 P at 2.24 Å and 2 Ga at 2.35 to 2.64 Å, and one P atom has moved 1.1 Å away from it. At a charge of +1, it has 1 Ga at 2.30 Å and 2 As at 2.42 Å, and one Ga atom has moved 1.0 Å away from it.", "With self-interaction taken out, the study in r²SCAN traps a hole 1.00 eV from the valence-band top, at a charge of 0. Methods can differ by half an eV or more on such a carrier, even on one structure."]}, "run_times": {"this_property": ["Our DFT code, r²SCAN single point (8 atoms, 54 k-points): 6 s on 4 vCPUs (AMD EPYC).", "Our DFT code, HSE06 single point with band energies (8 atoms, 5×5×5 k-mesh, bands at 2 k-points): 35 s on 16 vCPUs (AMD EPYC).", "Our DFT code, r²SCAN single point with band energies (8 atoms, 5×5×5 k-mesh, bands at 4 k-points): 7 s on 4 vCPUs (AMD EPYC).", "Our DFT code, r²SCAN DFPT Γ-point phonons, permittivity and Born charges with their ground state (8 atoms, 128 k-points, 432-point k-mesh for the density and further k-points of its own for the field's response): 66 s on 16 vCPUs (AMD EPYC).", "pydefect, finite-size charge corrections, 49 runs: 2 to 3 s each on 4 vCPUs, summing to 1.8 min.", "Its runs, timed or not, include those on the perfect crystal, and the semilocal search for the defect's structures."]}}